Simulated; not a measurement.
{"formula": "RbHgI", "space_group": "P4/nmm", "property": "spin–orbit splittings at the band edges", "method": {"name": "r²SCAN with spin–orbit coupling", "program": "dft", "known_error": "In our tests on 11 semiconductors with no atom heavier than tellurium, r²SCAN's split-off energies were typically 5% under the measured ones (in Carrier and Wei, arXiv:cond-mat/0403409), while its gaps are usually too narrow, and its spin splittings have had only one test against measurement (Sakano et al., arXiv:1205.3005)."}, "notes": ["The bands, and so the gap, were made self-consistent with spin–orbit coupling, with no atom moved.", "The crystal has an inversion, which with time reversal keeps every level twofold, so no band's spins are split.", "The remaining notes are on the crystal's structure and ground state.", "The gap in r²SCAN+rVV10 is typically 20 to 30% too narrow, by our tests."], "values": {"r²SCAN_gap_without_the_coupling_eV": 1.84, "r²SCAN_gap_with_the_coupling_eV": 1.74, "valence_top_at": "Z", "conduction_bottom_at": "M", "valence_spin_splitting_meV": 0, "valence_spin_splitting_coefficient_α_eV_Å": 0, "conduction_spin_splitting_meV": 0, "conduction_spin_splitting_coefficient_α_eV_Å": 0}, "structure": {"origin_choice": 2, "cell": {"a": 5.05, "c": 9.562}, "sites": [["Rb", "2c", 0.25, 0.25, 0.3034], ["Hg", "2a", 0.75, 0.25, 0], ["I", "2c", 0.25, 0.25, 0.6832]], "relaxed_in": "r²SCAN+rVV10", "starting_structure": "a calculated one from the Alexandria database"}, "ground_state": {"method": "r²SCAN+rVV10", "program": "dft", "energy_above_hull_meV_per_atom": 102, "magnetic_order": "none"}, "notes_on_the_results": {"notes": ["Without the coupling, neither edge is a threefold level that lies clear of the other bands, so no split-off energy is given."]}, "run_times": {"this_property": ["r²SCAN single point, 2 runs (6 atoms): 10 s (75 k-points) and 16 s (192 k-points) on 4 vCPUs (Intel Xeon).", "r²SCAN single point with band energies, 3 runs (6 atoms, 75 k-points): from 9 s (bands at 6 k-points) to 22 s (bands at 44 k-points) on 4 vCPUs (Intel Xeon), summing to 42 s.", "r²SCAN+SOC single point with band energies (6 atoms, 75 k-points, with a search for the band edges over many further k-points): 7 s on 16 vCPUs (Intel Xeon).", "Together these used 6.4 vCPU-minutes."]}}